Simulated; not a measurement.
{"formula": "WB", "space_group": "I4_1/amd", "property": "relaxed structure and ground state", "method": {"name": "vdW-DF-cx", "program": "VASP 6.6.1", "in_general": "The crystal is relaxed with density functional theory in VASP, a plane-wave PAW code, using vdW-DF-cx, a nonlocal van der Waals functional, with spin. DFT starts from a learned potential's guess (PET-MAD or PET-OMat) where that lies near the starting structure, and from the starting structure too where the guess goes far. A few collinear magnetic orders are tried wherever a moment survives, and the relaxation keeps the starting symmetry unless such an order lowers it. All this is at 0 K, for perfectly ordered crystals, without zero-point energy, spin–orbit coupling or a Hubbard U. VASP gives the energies, forces and stresses, and our own optimiser moves the atoms and the cell, with the stress corrected for the finite cutoff."}, "structure": {"origin_choice": 2, "cell": {"a": 3.129, "c": 16.891}, "sites": [["W", "8e", 0, 0.25, 0.0722], ["B", "8e", 0, 0.25, 0.2185]], "relaxed_in": "vdW-DF-cx", "starting_structure": "a measured one from the Crystallography Open Database", "before_relaxation": {"space_group": "I4_1/amd", "origin_choice": 2, "cell": {"a": 3.115, "c": 16.93}, "sites": [["W", "8e", 0, 0.25, 0.072], ["B", "8e", 0, 0.25, 0.227]]}}, "values": {"volume_Å3_per_atom": 10.34, "density_g_per_cm3": 15.63, "formation_energy_eV_per_atom": -0.4, "band_gap_eV": 0.0, "magnetic_order": "none"}, "measured": ["Measured at an unlisted temperature: a = 3.115 Å and c = 16.930 Å (Wyckoff, Crystal Structures, volume 1, 1963; COD 9008954). The relaxed volume is 0.7% larger. In the measured cell, the relaxed fractional coordinates put every atom within 0.15 Å of its measured place. One B atom's 2 nearest B in the measured crystal lie at a mean of 1.74 Å, and in the relaxed one the same atoms lie at a mean of 1.89 Å. Either the calculation or the measurement may be at fault, since published coordinates are often much less sure than the cell."], "notes_on_the_results": {"notes": ["Relaxed WB: space group I4_1/amd, 8 atoms in the primitive cell, 10.34 Å³ per atom, 15.63 g/cm³", "Neighbours: W has 7 B (4 at 2.32, 2 at 2.35 and 1 at 2.47 Å) and 10 W (4 at 2.84, 2 at 2.90 and 4 at 3.13 Å). B has 2 B at 1.89 Å (111° apart) and 7 W (4 at 2.32, 2 at 2.35 and 1 at 2.47 Å).", "Formation energy: −0.400 eV per atom, from bcc W (space group Im-3m) and α-rhombohedral B (space group R-3m).", "Magnetism: no moments. No lower state came from starting with parallel spins.", "Band gap (vdW-DF-cx): none, so it is a metal. The density of states at the Fermi level, averaged over about 0.1 eV, is 0.30 per eV per atom."]}, "run_times": {"this_calculation": ["VASP, vdW-DF-cx single point, 4 runs (8 atoms): from 28 s (64 k-points, spin-polarised, light settings) to 63 s (288 k-points, spin-polarised, light settings) on 16 vCPUs, summing to 2.7 min.", "The learned potential PET-OMat, finite-difference Hessian to precondition DFT's relaxation, 2 runs (8 atoms): 8 to 11 s each on 4 vCPUs (AMD EPYC).", "VASP, vdW-DF-cx relaxation, 2 runs (8 atoms): 1.8 min (675 k-points, 3 steps) and 2.3 min (256 k-points, 4 steps) on 16 vCPUs.", "VASP, vdW-DF-cx single point with band energies (8 atoms, 675 k-points, bands at 157 k-points): 64 s on 16 vCPUs (AMD EPYC).", "Together these used 2.1 vCPU-hours."]}}